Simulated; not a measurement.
{"formula": "MnPaF6", "space_group": "R-3", "property": "magnetic ground state among collinear orders", "method": {"name": "r²SCAN+U (U = 1.7 eV on Mn)", "program": "dft", "known_error": "On oxides and halides with a U in our tests, it told rightly whether a magnet has a net moment or is an antiferromagnet in 158 of 184, missed measured ordered moments by 0.3 μB on average, and gave an order to 10 of 11 that really have none."}, "notes": ["The moments are spins alone, and a site's is that within a sphere whose radius is about 0.4 of its atom's shortest bond.", "The values with spin–orbit coupling rest on a further run, with no atom moved and the spins started along c. All the others leave it out.", "Few compounds of Pa have been made, so a missing competing phase is likelier than usual.", "A partly filled 5f shell has several states in r²SCAN, and a calculation can end in one that is up to 0.1 eV per atom above the lowest, with another gap and another ranking of the magnetic orders.", "The moments on protactinium are the spins alone, without the orbital moment, which opposes the spin and is usually as large or larger. The real moments on protactinium, and their order, may be quite different, or they may vanish.", "r²SCAN puts the filled 5f levels of protactinium too high and the empty ones too low, so the real gap may be much wider than r²SCAN's, as it was by 1.5 to 2 eV in our tests of three dioxides.", "With spin–orbit coupling a gap in r²SCAN+U is usually too narrow, so it needn't be nearer the real one than the gap without."], "caution": "Some of these results are doubtful; see the notes after them.", "values": {"magnetic_order": "ferromagnetic", "kind_of_order_is_decided_in_this_method": true, "net_moment_μB_per_formula_unit": 6.0, "magnetisation_T": 0.46, "site_moments_μB": {"Mn": 4.27, "Pa": 0.82}, "with_spin_orbit": {"sizes_of_spin_moments_μB": {"Mn": 4.27, "Pa": 0.77}, "net_spin_moment_μB_per_formula_unit": 5.94}, "without_it_on_the_same_k_points": {"sizes_of_spin_moments_μB": {"Mn": 4.27, "Pa": 0.82}, "net_spin_moment_μB_per_formula_unit": 6.0}, "list_of_orders": [{"order": "parallel spins", "energy_meV_per_magnetic_atom": 0}, {"order": "spins opposed in 1/4 of the Mn–Pa pairs at 4.24 Å and 1/3 of the Mn–Mn pairs at 5.94 Å", "energy_meV_per_magnetic_atom": 3.4}, {"order": "spins opposed in 1/3 of the Mn–Pa pairs at 4.24 Å and 2/3 of the Mn–Mn pairs at 5.94 Å", "energy_meV_per_magnetic_atom": 4.4}, {"order": "Mn opposed to Pa (spins opposed in all of the Mn–Pa pairs at 4.24 Å and none of the Mn–Mn pairs at 5.94 Å)", "energy_meV_per_magnetic_atom": 13.3}]}, "structure": {"cell": {"a": 5.943, "c": 14.955}, "sites": [["Mn", "3a", 0, 0, 0], ["Pa", "3b", 0, 0, 0.5], ["F", "18f", 0.0079, 0.438, 0.7483]], "relaxed_in": "r²SCAN+U (U = 1.7 eV on Mn)", "starting_structure": "a calculated one from the Alexandria database"}, "ground_state": {"method": "r²SCAN+U", "program": "dft", "energy_above_hull_meV_per_atom": 32}, "notes_on_the_results": {"notes": ["By their coarse meshes of k-points, the list's energies can be several meV off.", "The pairs that F bridges at over 140° are Mn–F–Pa at 4.24 Å (159°).", "This is the lowest state found from eight collinear starts. The list's distances and energies, per Mn or Pa atom, are from rougher runs with fewer k-points, on the structure relaxed from parallel spins. With the full k-points, and relaxed only where that promised a gain, the best other state of short period (spins opposed in 1/3 of the Mn–Pa pairs at 4.24 Å and 2/3 of Mn–Mn at 5.94 Å) lies 4.4 meV per Mn or Pa atom higher. An order that turns over less often, as with two layers up and two down, or unevenly, as with one spin in four, lies closer to parallel spins, at +3.4 meV per Mn or Pa atom in the rougher runs, but isn't counted as the best other state. The list leaves out further states, from +6.7 up."]}}